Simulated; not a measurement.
{"material": "amorphous SiO₂/largely crystalline HfO₂ with an oxide layer of 75% Nb and 25% Be", "family": "dipole layers between amorphous silica and largely crystalline hafnia", "design": {"dopant": "Nb", "codopant": "Be", "share": 25}, "added_cations_1e14_per_cm2": {"Be": 1.81, "Nb": 5.44}, "method": "Learned potentials made this structure. NEP89 quenched the two films, and PET-MAD relaxed them, and then, with every mass set to 25 u, melted the middle of the stack at 5000 K, held it at 3200 K for 4.5 ps, cooled it to 1400 K in 9 ps and then to 100 K, and relaxed it. r²SCAN at 500 eV (PAW, Γ point, dipole correction) then relaxed it for up to 12 steps, towards 0.12 eV/Å. Atoms tagged 0 stayed where the potentials put them, and those tagged 2 moved as one body. The undoped stacks' and crystalline oxides' values were calculated beforehand in the DFT code, with the same PAW files. A threshold shift is the vacuum step of a blank, which is the same stack with a layer of HfO₂, less this stack's.", "check_against_measurements": "This method missed its check: for six elements, differences between mean shifts were 0.32 V off, where 0.25 was allowed and predicting no change gives 0.44. That supports a large change's direction, and not its size. The other quantities are unchecked. No measured shift was compared for Be. No measured shift was compared for Nb.", "limits": "There is no silicon channel, gate metal or fixed charge, and the layer was put at the interface by hand. The potentials have no explicit long-range electrostatics. PET-MAD's energies favour large dipoles more than r²SCAN's do, so it probably exaggerates differences between layers. The slab's free faces can set its gap. The melt's height is fixed by an assumed volume for each oxide, which the added thickness mostly repeats.", "note": "This is one small glass. Its step scatters from glass to glass by 0.6 to 1.2 V, depending on the layer, so only the mean of many is a prediction. A state's shares are as the DFT code divides it among the atoms, and another division would give other shares.", "zero_of_the_shifts": "The blank only adds HfO₂ to HfO₂, which should shift nothing, yet its vacuum step lies 0.26 ± 0.05 V from that of the stack with no layer, for an unknown cause. So the zero of these shifts is unsure by about that much, and those from the blank were mostly more negative than the measured ones. This layer's mean shift is negative from the blank and positive from the stack with no layer, so the calculation doesn't show which way it moves a threshold.", "threshold_shift_of_all_cells_V": {"mean": -0.161, "standard_error": 0.064, "cells": 128, "mean_from_the_stack_with_no_layer": 0.104}, "r2SCAN": {"vacuum_step_hafnia_less_silica_eV": 0.145, "slab_gap_eV": 3.018, "highest_filled_state_shares": {"Si": 0.0, "O": 0.94, "Hf": 0.04, "Be": 0.0, "Nb": 0.02}, "lowest_empty_state_shares": {"Si": 0.44, "O": 0.54, "Hf": 0.0, "Be": 0.0, "Nb": 0.02}, "threshold_shift_V": -1.761, "largest_force_left_eV_per_angstrom": 0.099, "dopants": {"Be": {"effective_coordination_number": 3.41, "oxygen_bond_angstrom": 1.582, "share_of_its_oxygens_on_Si": 0.57, "share_of_its_oxygens_on_Hf": 0.29}, "Nb": {"effective_coordination_number": 4.61, "oxygen_bond_angstrom": 1.912, "share_of_its_oxygens_on_Si": 0.27, "share_of_its_oxygens_on_Hf": 0.54}}, "Si_O_Si_bridges": 41, "oxygens_on_one_Si": 13, "O_O_bonds": 0}, "structure_from_the_learned_potentials": {"cell_angstrom": [10.5, 10.5, 29.0], "elements": "Si O Si O O O O O O Si O O O O Si Si O Si O Si O O O O Si O Si Si O O Si O O Si Si Si O O O Si O Si O O O Si Si Si Si O O O O O O O O O O O Si Si O O Si O O Si O O O O Hf O O O O O O O O O O O Hf Hf Hf O Hf O O O O O Hf Hf O O Hf O Hf O O O Hf O O O O Hf Hf O O Hf O O O O Hf Hf O O Hf Hf O O Hf O O Hf O O O Hf Hf O O O Hf O Hf O Hf O O O O O O Be O Nb O Nb Be O O O O O O O Nb Nb Nb Nb O O O", "tags": "1110101011001010111000011000011000001001101011011110011011100010000111001111212221121112122211122121222212112221222121112112111221111221122122221111111111111111111111111", "positions_angstrom": [[5.303, 6.916, 16.457], [10.402, 0.872, 10.303], [2.834, 8.696, 11.535], [9.895, 1.526, 6.125], [4.992, 5.725, 11.208], [2.95, 8.216, 5.402], [4.187, 8.134, 12.207], [3.954, 6.67, 8.827], [8.486, 1.915, 11.706], [8.943, 0.484, 11.182], [7.539, 0.433, 5.356], [5.524, 9.154, 5.327], [1.649, 7.593, 11.593], [8.316, 4.594, 7.768], [6.08, 6.808, 10.736], [4.426, 3.384, 8.65], [2.316, 8.073, 14.731], [7.206, 4.673, 8.957], [10.173, 9.095, 14.522], [0.412, 2.685, 6.667], [1.203, 8.597, 7.314], [1.874, 0.763, 8.292], [1.94, 2.366, 6.251], [7.118, 6.121, 9.67], [9.951, 5.264, 12.783], [10.326, 4.081, 6.102], [7.068, 9.426, 5.798], [8.041, 10.284, 8.397], [0.317, 2.795, 8.296], [5.645, 8.163, 9.889], [3.404, 0.359, 13.325], [9.375, 7.399, 7.348], [2.1, 6.208, 6.897], [9.219, 7.242, 5.73], [4.06, 9.236, 6.057], [2.875, 1.327, 7.102], [5.741, 9.009, 18.903], [3.12, 4.274, 8.322], [8.546, 5.795, 5.405], [7.736, 3.334, 11.684], [4.269, 9.736, 14.198], [1.636, 7.568, 6.124], [6.723, 7.424, 12.117], [5.764, 4.244, 8.297], [7.703, 3.661, 10.096], [4.695, 2.719, 11.802], [8.265, 1.59, 6.233], [4.274, 8.231, 9.063], [0.669, 6.886, 10.52], [4.505, 2.804, 10.17], [7.963, 10.356, 9.999], [0.289, 7.352, 5.197], [3.415, 0.221, 6.058], [10.15, 5.936, 11.296], [3.13, 8.966, 9.943], [9.588, 9.929, 8.061], [8.572, 4.392, 12.588], [6.22, 3.144, 12.201], [9.143, 10.053, 12.416], [7.849, 1.303, 7.812], [10.303, 8.498, 8.111], [2.657, 5.803, 8.371], [1.477, 5.975, 9.449], [7.112, 9.356, 7.43], [8.732, 4.411, 6.224], [4.313, 8.902, 7.608], [8.168, 8.371, 5.196], [0.575, 1.359, 8.994], [2.434, 10.066, 12.263], [10.441, 8.068, 9.652], [4.19, 2.051, 7.748], [7.878, 3.098, 5.731], [4.255, 10.192, 17.994], [2.197, 6.077, 18.105], [0.69, 3.163, 15.996], [2.97, 8.719, 18.843], [0.788, 4.295, 23.803], [3.304, 5.864, 13.539], [4.29, 4.295, 23.803], [0.79, 9.544, 23.804], [9.542, 1.886, 21.794], [2.754, 10.036, 16.423], [3.193, 3.506, 15.513], [7.79, 9.543, 23.803], [7.666, 9.987, 18.269], [4.294, 3.778, 17.448], [6.216, 7.237, 19.562], [4.291, 9.544, 23.803], [0.994, 9.692, 18.013], [6.041, 9.861, 21.984], [6.038, 1.888, 21.794], [9.541, 9.86, 21.983], [6.066, 0.759, 18.097], [4.145, 1.778, 17.036], [0.804, 4.685, 17.484], [2.539, 8.393, 23.374], [4.287, 7.104, 23.741], [2.268, 3.391, 18.132], [9.541, 3.144, 23.376], [9.956, 6.433, 13.896], [4.29, 5.729, 22.273], [7.792, 4.294, 23.804], [7.792, 7.102, 23.744], [4.292, 1.854, 23.75], [9.651, 7.074, 19.673], [2.54, 4.613, 21.985], [8.069, 8.274, 19.368], [6.433, 6.656, 17.627], [9.541, 4.608, 21.981], [6.04, 3.143, 23.377], [9.541, 8.393, 23.375], [7.686, 0.6, 20.151], [0.79, 7.102, 23.747], [4.292, 0.482, 22.278], [2.534, 7.139, 21.79], [4.287, 6.409, 20.029], [0.791, 1.853, 23.749], [4.289, 0.755, 20.076], [8.106, 4.408, 18.363], [2.254, 1.615, 16.224], [2.542, 1.891, 21.795], [8.429, 1.512, 17.692], [9.454, 1.662, 19.627], [2.54, 3.145, 23.378], [0.822, 1.208, 20.245], [9.703, 10.244, 18.766], [2.686, 2.07, 19.742], [6.042, 4.611, 21.985], [6.041, 7.137, 21.792], [6.084, 2.122, 19.589], [7.788, 5.826, 20.03], [2.378, 0.686, 18.378], [4.352, 3.292, 19.556], [7.792, 0.479, 22.276], [0.79, 5.73, 22.274], [8.838, 1.407, 14.712], [4.432, 5.573, 16.534], [7.79, 1.852, 23.746], [0.792, 0.481, 22.277], [0.842, 5.868, 20.227], [7.792, 5.728, 22.274], [9.544, 7.136, 21.792], [6.04, 8.394, 23.373], [2.541, 9.865, 21.986], [8.596, 3.908, 16.404], [8.024, 9.643, 16.226], [3.66, 3.756, 12.48], [9.656, 5.851, 18.061], [4.425, 1.231, 12.385], [3.43, 8.997, 15.48], [0.729, 4.279, 13.143], [0.65, 7.551, 15.099], [4.545, 8.379, 16.559], [9.458, 2.249, 16.306], [4.072, 5.252, 12.306], [6.247, 3.653, 17.989], [1.318, 5.626, 15.605], [5.869, 7.085, 14.878], [0.445, 8.102, 16.853], [10.043, 3.324, 18.495], [2.492, 1.244, 14.281], [7.879, 3.109, 19.889], [8.604, 10.05, 14.472], [5.652, 8.276, 13.458], [2.455, 7.073, 19.608], [2.274, 4.572, 14.282], [6.879, 9.621, 13.718], [0.379, 0.778, 16.683], [0.722, 8.301, 19.596]]}, "structure_after_r2SCAN": {"cell_angstrom": [10.5, 10.5, 29.0], "elements": "Si O Si O O O O O O Si O O O O Si Si O Si O Si O O O O Si O Si Si O O Si O O Si Si Si O O O Si O Si O O O Si Si Si Si O O O O O O O O O O O Si Si O O Si O O Si O O O O Hf O O O O O O O O O O O Hf Hf Hf O Hf O O O O O Hf Hf O O Hf O Hf O O O Hf O O O O Hf Hf O O Hf O O O O Hf Hf O O Hf Hf O O Hf O O Hf O O O Hf Hf O O O Hf O Hf O Hf O O O O O O Be O Nb O Nb Be O O O O O O O Nb Nb Nb Nb O O O", "tags": "1110101011001010111000011000011000001001101011011110011011100010000111001111212221121112122211122121222212112221222121112112111221111221122122221111111111111111111111111", "positions_angstrom": [[5.402, 6.982, 16.293], [10.393, 0.867, 10.282], [2.854, 8.697, 11.511], [9.895, 1.526, 6.125], [5.088, 5.75, 11.161], [2.95, 8.216, 5.402], [4.24, 8.165, 12.128], [3.954, 6.67, 8.827], [8.487, 1.917, 11.684], [8.94, 0.492, 11.148], [7.539, 0.433, 5.356], [5.524, 9.154, 5.327], [1.67, 7.589, 11.58], [8.316, 4.594, 7.768], [6.145, 6.857, 10.679], [4.426, 3.384, 8.65], [2.36, 8.146, 14.586], [7.206, 4.686, 8.952], [10.246, 9.173, 14.424], [0.412, 2.685, 6.667], [1.203, 8.597, 7.314], [1.874, 0.763, 8.292], [1.94, 2.366, 6.251], [7.158, 6.165, 9.593], [9.959, 5.319, 12.755], [10.326, 4.081, 6.102], [7.068, 9.426, 5.798], [8.041, 10.284, 8.397], [0.317, 2.795, 8.296], [5.674, 8.194, 9.823], [3.427, 0.395, 13.234], [9.375, 7.399, 7.348], [2.1, 6.208, 6.897], [9.219, 7.242, 5.73], [4.06, 9.236, 6.057], [2.875, 1.327, 7.102], [5.843, 9.084, 18.712], [3.12, 4.274, 8.322], [8.546, 5.795, 5.405], [7.761, 3.35, 11.688], [4.319, 9.794, 14.09], [1.636, 7.568, 6.124], [6.813, 7.508, 12.02], [5.764, 4.244, 8.297], [7.703, 3.695, 10.106], [4.731, 2.746, 11.778], [8.265, 1.59, 6.233], [4.275, 8.23, 9.056], [0.672, 6.903, 10.512], [4.529, 2.816, 10.155], [7.936, 10.366, 9.989], [0.289, 7.352, 5.197], [3.415, 0.221, 6.058], [10.108, 5.99, 11.262], [3.118, 8.96, 9.911], [9.588, 9.929, 8.061], [8.604, 4.402, 12.586], [6.244, 3.167, 12.208], [9.202, 10.012, 12.326], [7.849, 1.303, 7.812], [10.303, 8.498, 8.111], [2.657, 5.803, 8.371], [1.473, 5.978, 9.444], [7.112, 9.356, 7.43], [8.732, 4.411, 6.224], [4.313, 8.902, 7.608], [8.168, 8.371, 5.196], [0.602, 1.383, 9.014], [2.445, 10.084, 12.199], [10.458, 8.092, 9.648], [4.19, 2.051, 7.748], [7.878, 3.098, 5.731], [4.366, 10.287, 17.824], [2.329, 6.168, 17.917], [0.801, 3.266, 15.817], [3.062, 8.838, 18.686], [0.905, 4.399, 23.603], [3.379, 5.942, 13.438], [4.407, 4.399, 23.603], [0.906, 9.648, 23.603], [9.658, 1.99, 21.594], [2.831, 10.111, 16.27], [3.297, 3.577, 15.362], [7.907, 9.647, 23.602], [7.764, 10.067, 18.108], [4.412, 3.853, 17.265], [6.326, 7.327, 19.388], [4.408, 9.648, 23.603], [1.095, 9.799, 17.891], [6.158, 9.965, 21.783], [6.155, 1.992, 21.594], [9.658, 9.965, 21.782], [6.179, 0.841, 17.911], [4.259, 1.857, 16.862], [0.91, 4.779, 17.321], [2.656, 8.497, 23.174], [4.404, 7.208, 23.541], [2.372, 3.469, 17.948], [9.658, 3.248, 23.176], [9.955, 6.492, 13.86], [4.407, 5.833, 22.073], [7.909, 4.398, 23.604], [7.909, 7.206, 23.544], [4.408, 1.958, 23.55], [9.759, 7.175, 19.477], [2.657, 4.717, 21.785], [8.171, 8.36, 19.195], [6.535, 6.719, 17.456], [9.658, 4.712, 21.781], [6.157, 3.248, 23.177], [9.658, 8.497, 23.174], [7.788, 0.71, 19.954], [0.907, 7.206, 23.547], [4.408, 0.586, 22.078], [2.651, 7.243, 21.59], [4.395, 6.514, 19.837], [0.908, 1.957, 23.549], [4.401, 0.85, 19.872], [8.202, 4.51, 18.164], [2.342, 1.709, 16.1], [2.659, 1.995, 21.595], [8.522, 1.607, 17.507], [9.569, 1.759, 19.436], [2.657, 3.25, 23.178], [0.942, 1.283, 20.034], [9.792, 10.33, 18.605], [2.809, 2.166, 19.557], [6.158, 4.715, 21.785], [6.158, 7.241, 21.591], [6.209, 2.219, 19.391], [7.907, 5.917, 19.835], [2.485, 0.803, 18.185], [4.474, 3.391, 19.363], [7.908, 0.583, 22.076], [0.907, 5.835, 22.074], [8.932, 1.469, 14.552], [4.536, 5.639, 16.338], [7.907, 1.956, 23.545], [0.909, 0.585, 22.077], [0.954, 5.955, 20.018], [7.909, 5.832, 22.074], [9.66, 7.24, 21.592], [6.157, 8.498, 23.173], [2.658, 9.969, 21.786], [8.734, 4.01, 16.211], [8.087, 9.685, 16.077], [3.693, 3.801, 12.418], [9.767, 5.943, 17.867], [4.456, 1.244, 12.291], [3.48, 9.041, 15.357], [0.779, 4.38, 13.036], [0.707, 7.625, 15.005], [4.607, 8.416, 16.402], [9.567, 2.34, 16.14], [4.157, 5.295, 12.254], [6.361, 3.723, 17.781], [1.416, 5.716, 15.46], [6.017, 7.172, 14.743], [0.524, 8.196, 16.75], [10.154, 3.406, 18.297], [2.524, 1.328, 14.145], [7.994, 3.212, 19.685], [8.674, 10.123, 14.35], [5.736, 8.376, 13.351], [2.563, 7.169, 19.423], [2.353, 4.631, 14.156], [6.915, 9.758, 13.579], [0.466, 0.888, 16.546], [0.833, 8.399, 19.454]]}, "run_times": ["melt and quench of 2 cells with the learned potential PET-MAD, 64 runs (169 atoms): 3,645 to 6,798 s each on 4 vCPUs (AMD EPYC).", "r²SCAN relaxation, 128 runs (169 atoms): 113 to 1,267 s each on 16 vCPUs (AMD EPYC, Intel Xeon).", "HSE06 single point, 4 runs (169 atoms): 490 to 841 s each on 16 vCPUs (AMD EPYC, Intel Xeon)."]}